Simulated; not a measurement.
{"fragment": "CHOH", "formula": "CH2O", "covered_by": "(Cp)*, 4 in the cell, or 2.4 a nm²", "abbreviations": {"Cp": "cyclopentadienyl, C5H5"}, "face": "Mo(321)", "about": "Part of a network of reactions for the thermal atomic layer deposition of Mo on itself. The slab was cut from the crystal at rev-vdW-DF2's lattice (a = 3.149 Å), and is 8.2 Å thick, with its lowest 45% of atoms held. It has narrow (110) terraces, between close-packed steps. In rev-vdW-DF2's tests of this slab with Cl, CO and an adatom, a finer k-mesh than the energies' moved an energy of adsorption by up to 0.02 eV (0.9%), a wider cell (where the site was the same) by 0.010 eV (0.5%), and more held layers by 0.007 eV (0.4%), where the percentages are of those energies' mean size.", "method": "Plane-wave PAW DFT in our DFT code. rev-vdW-DF2 made the structures and vibrations, from starts that learned potentials proposed, and r²SCAN+rVV10, optB88-vdW and RPBE are single points on those structures. optB88-vdW is close kin to rev-vdW-DF2, so their agreement shows little. RPBE has no dispersion, so it binds large fragments too weakly, to the slab and to each other. A star marks what is adsorbed. Energies are electronic, with no zero-point energy unless they say so. PET-MAD ran with D3 dispersion. The slab is Mo99, with its lowest 45 atoms held, in a cell of 1.67 nm² by 25 Å, with a dipole correction. Its k-mesh is 2×2 shifted for structures and 2×2 shifted for energies, which are extrapolated from a Gaussian smearing of 0.2 eV. Each energy had a search for lower electronic states. rev-vdW-DF2's also tested for a magnet, and the other methods have spin only where it found one. In a bond or a structure the slab's atoms are marked (s) and the layer's (l), and z is from the slab's highest atom under the layer alone. Atoms count as bonded within 1.22 times the sum of their covalent radii plus 0.1 Å, and hollows of different stacking aren't told apart. Wavenumbers are with the slab held still, so by the reduced mass the stretch of a bond to one of its atoms is too low, by up to about half where that atom is much the lighter. The layer is held still too, so the stretch of a heavy atom's bond to one of its light atoms can be several times too low. The layer's copies are spectators, and whatever the equation names is added to them. Every structure has that same count, which stay whole on the slab but are arranged anew, and its energy is taken against the layer alone, as its own search arranged it, which needn't be the lowest way. What is added can squeeze the spectators into the rest of a small cell, which can cost more than on a wide face at this coverage. Only a metal atom that is added, bare or in a complex, may bond to spectators, and not if one of its ligands is their like. Any other bond to one counts as another species, and so as another step. Whether such a layer would form, or last at a process's temperature, isn't tested here.", "the_layer_alone_in_rev-vdW-DF2": {"copies_by_their_bonds": {"C to 1 Mo; C to 2 Mo (×4)": 2, "C to 1 Mo (×4); C to 2 Mo": 2}}, "known_errors": ["Against 9 binding energies of H, O and small molecules on Ru, Rh and Ir, derived from measurements, the mean absolute error was 0.33 eV (29% of the mean size) in rev-vdW-DF2, 0.49 (43%) in r²SCAN+rVV10, 0.33 (29%) in optB88-vdW and 0.29 (25%) in RPBE. In rev-vdW-DF2, all of them were too strong. RPBE's error is mostly that of NH₃ and two alkanes, which it binds too weakly or not at all. In rev-vdW-DF2, 7 differences between them of over 0.2 eV (0.61 on average) were 25% off, and 100% had the right sign. So rev-vdW-DF2 missed our pass mark (0.2 eV and 25%, with differences under 50% off and 85% right in sign). Trends between faces are barely tested. No measured case had a halogen, a precursor or a large ligand, or was on Mo or a compound.", "That check is of clean faces. Among spectators only two values were checked, water's binding among O on Ru and CO's barrier to burning among O on Rh (with 0.44 of a layer, against the measured 0.5), and the mean absolute error was 0.18 eV (20% of the mean size) in rev-vdW-DF2, 0.33 (37%) in r²SCAN+rVV10, 0.18 (21%) in optB88-vdW and 0.27 (30%) in RPBE. These are too few for a pass.", "A lower arrangement may exist. A fragment that is no step's reactant has seldom had such a start.", "Of 161 random states and tops on covered faces, a search twice as long from another seed found one lower by over 0.1 eV for 29 (18%), by 1.12 eV at most, and only a higher one for 25. It found one for 1 of the 2 that had none.", "In 14 random cases with no spin in the narrower cells, VASP's r²SCAN+rVV10 gave the saddles' heights over their two ends within 0.008 eV of this program's on average (1.0% of their mean size), and 0.04 eV at worst."], "search": "The learned potential PET-MAD relaxed 65 starts, and then 32 changes to the lowest. Some were set aside, as it broke up (2 starts); it bonded to a spectator (1 start). Another learned potential relaxed the lowest again. DFT relaxed 4 of the proposed structures.", "reaction": "CH4(g) + H2O(g) → CHOH* + 2 H2(g)", "its_energy_eV": {"covered": {"rev-vdW-DF2": 0.93, "r²SCAN+rVV10": 0.95, "optB88-vdW": 0.88, "RPBE": 1.84, "range": "0.96 eV, 83% of their mean size (0.07 eV without RPBE)", "signs": "agree"}, "clean": {"rev-vdW-DF2": 0.91, "r²SCAN+rVV10": 1.03, "optB88-vdW": 0.93, "RPBE": 1.73}}, "rise_from_the_clean_face_eV": {"rev-vdW-DF2": 0.02, "r²SCAN+rVV10": -0.07, "optB88-vdW": -0.05, "RPBE": 0.11, "range": "0.18 eV, of values near zero (0.09 eV without RPBE)", "signs": "differ, but only by RPBE's"}, "in_rev-vdW-DF2": {"bonded": "C to 3 Mo; O to 1 Mo", "bonded_on_the_clean_face": "C to 3 Mo; O to 1 Mo", "bonds_to_the_slab_Å": {"C1–Mo(s)": [2.14, 2.24, 2.39], "O3–Mo(s)": [2.37]}, "own_bonds_Å": {"C1–H2": 1.13, "C1–O3": 1.46, "O3–H4": 1.0}, "bader_charge_e": -0.82, "bader_charges_e": {"C1": -0.28, "H2": -0.01, "O3": -1.05, "H4": 0.52}, "work_function_eV": {"the_layer_alone": 3.46, "with_it": 3.51}, "wavenumbers_cm-1": "120 172 263 305 457 590 613 818 1100 1245 2648 3169", "to_the_nearest_spectators_Å": ["H2–H(l) 2.83", "O3–C(l) 2.96", "H4–C(l) 3.32"], "structure_Å": "C1 0.00 0.00 0.16; H2 0.77 0.56 0.77; O3 -1.10 -0.28 1.08; H4 -1.43 -1.19 0.82; Mo(s) 0.28 -1.02 -1.69; Mo(s) -1.81 0.64 -0.98; Mo(s) 0.61 1.99 -1.01; H(l) 3.35 1.34 1.61; C(l) -2.45 2.19 2.00; C(l) -0.58 -4.26 1.75"}, "notes": ["Some of the clean face's values are from a cell of another width."], "run_times": ["a search for a fragment's layers with the learned potential PET-MAD (189 atoms): 6,942 s on 16 vCPUs (AMD EPYC).", "anneals by molecular dynamics, and relaxations with a learned potential, and not DFT (139 atoms): 116 s on one shared H100.", "relaxations with a learned potential, and not DFT, 2 runs (139 to 143 atoms): 2 to 3 s each on one shared H100.", "rev-vdW-DF2 relaxation of a slab in our DFT code, 8 runs (139 to 143 atoms): 289 to 945 s each on 16 vCPUs (AMD EPYC).", "rev-vdW-DF2 single point on a slab in our DFT code, with a search for lower electronic states, 4 runs (139 to 143 atoms): 64 to 718 s each on 16 vCPUs (AMD EPYC).", "a search for a fragment's poses with the learned potential PET-MAD (103 atoms): 272 s on 16 vCPUs (Intel Xeon).", "a search for a fragment's poses among spectators with the learned potential PET-MAD (143 atoms): 678 s on 16 vCPUs (Intel Xeon).", "r²SCAN+rVV10 single point on a slab in our DFT code, with a search for lower electronic states, 2 runs (139 to 143 atoms): 346 to 358 s each on 16 vCPUs (AMD EPYC, Intel Xeon).", "optB88-vdW single point on a slab in our DFT code, with a search for lower electronic states, 2 runs (139 to 143 atoms): 85 to 95 s each on 16 vCPUs (AMD EPYC, Intel Xeon).", "RPBE single point on a slab in our DFT code, with a search for lower electronic states, 2 runs (139 to 143 atoms): 59 to 71 s each on 16 vCPUs (AMD EPYC).", "rev-vdW-DF2 force constants of an adsorbate by finite differences in our DFT code (143 atoms): 979 s on 16 vCPUs (AMD EPYC)."]}